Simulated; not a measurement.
{"step": "Ni(CH2CHCH2)* → Ni(CH2CHCH)* + H*", "face": "Ni₂Al₃(10-11)", "about": "Part of a network of reactions for the thermal atomic layer deposition of Ni2Al3 on itself. The slab was cut from the crystal at rev-vdW-DF2's lattice (a = 4.023, c = 4.895 Å), and is 8.5 Å thick, with its lowest 56% of atoms held and Al outermost. In rev-vdW-DF2 it had the lowest surface energy of 27 endings of 9 low-index faces that aren't polar, each in its smallest cell, at chemical potentials midway between those of the film's equilibria with its two neighbouring solids. In rev-vdW-DF2's tests of this slab with Cl, CO and an adatom, a finer k-mesh than the energies' moved an energy of adsorption by up to 0.01 eV (0.9%), a wider cell (where the site was the same) by 0.01 eV (0.9%), and more held layers by 0.04 eV (2.9%), where the percentages are of those energies' mean size.", "method": "Plane-wave PAW DFT in our DFT code. rev-vdW-DF2 made the structures and vibrations, from starts that learned potentials proposed, and r²SCAN+rVV10, optB88-vdW and RPBE are single points on those structures. optB88-vdW is close kin to rev-vdW-DF2, so their agreement shows little, and RPBE has no dispersion, so it binds large fragments too weakly. A star marks what is adsorbed. Each fragment is alone in its cell on a clean face, where a film that grows is crowded and rough. Energies are electronic, with no zero-point energy unless they say so. The slab is Al60Ni30, with its lowest 50 atoms held, in a cell of 1.21 nm² by 25 Å, with a dipole correction. Its k-mesh is 2×2 shifted for structures and 3×3 for energies, which are extrapolated from a Gaussian smearing of 0.2 eV. Each energy had a search for lower electronic states. rev-vdW-DF2's also tested for a magnet, and the other methods have spin only where it found one. Wavenumbers are with the slab held still, so by the reduced mass the stretch of a bond to one of its atoms is too low, by up to about half where that atom is much the lighter. Reactants and products are each at their lowest found, and apart, from runs that aren't among those timed here. Atoms count as bonded within 1.22 times the sum of their covalent radii plus 0.1 Å, and hollows of different stacking aren't told apart.", "search": "The learned potential PET-MAD began 18 scans and 40 guesses with the bonds half made, and refined the lowest, which it also tried at 24 other places. Another learned potential climbed from 32 copies of the lowest tops. DFT tried 4 of the lowest paths, and a lower one may exist. Moves between sites and conformers are taken to be faster than the step. One calculator jumped between all these structures, which is the likely cause of any warning on its trajectory's energy.", "known_errors": ["Against 15 barriers of small molecules on Ru, Rh, Ir and NiAl, derived from measurements (three are those of functionals that match molecular beams, one of them RPBE), the mean absolute error was 0.41 eV (46% of the mean size) in rev-vdW-DF2, 0.50 (55%) in r²SCAN+rVV10, 0.35 (39%) in optB88-vdW and 0.16 (18%) in RPBE. On average rev-vdW-DF2 put the 7 from the gas 0.56 eV (77%) too low, the 5 splittings on the surface 0.29 eV (31%) too low and the 3 recombinations 0.28 eV (22%) too high. In rev-vdW-DF2, 29 differences between them of over 0.2 eV (0.87 on average) were 58% off, and 86% had the right sign. So rev-vdW-DF2 missed our pass mark (0.2 eV and 25%, with differences under 50% off and 85% right in sign). RPBE met it. Trends between faces are barely tested. No measured case had a halogen, a precursor or a large ligand, or was on Mo or a silicide.", "In all 26 whole reactions that were checked against tabulated enthalpies (of metal halides, carbonyls and RuO₄), all four methods put the way from the gaseous precursor to the film too far uphill, by a mean 1.6 to 1.9 eV a molecule (47% to 57% of the mean size). Their spread doesn't show this error, and how it's shared among the steps is unknown.", "A random 162 steps were searched again on PET-MAD alone, about three times as hard and from another seed. In rev-vdW-DF2 its top was over 0.1 eV lower (about 14% of a typical barrier) in 24, and that much higher in 11. Only 10 of the lower ones were converged saddles that lead to the products, and those were at most 0.5 eV lower.", "As a test of the program alone, VASP made r²SCAN+rVV10 single points on the same structures for 1099 steps of smaller fragments without spin. Its barriers differed from our DFT code's by a mean 0.004 eV (0.6% of their mean size), and by at most 0.03."], "outcome": "The top is a saddle that was converged on DFT's forces, with a negative curvature along its mode. DFT relaxations from its two sides gave the structures before and after it. Those could stop at 0.05 eV/Å, so either may be a shelf and no true minimum.", "top_above_the_reactants_eV": {"rev-vdW-DF2": 1.01, "r²SCAN+rVV10": 1.09, "optB88-vdW": 1.03, "RPBE": 1.17, "range": "0.16 eV, 15% of their mean size (0.08 eV without RPBE)"}, "reaction_energy_eV": {"rev-vdW-DF2": 0.05, "r²SCAN+rVV10": 0.13, "optB88-vdW": -0.06, "RPBE": 0.15, "range": "0.21 eV, of values near zero (0.19 eV without RPBE)", "signs": "differ"}, "rates": {"about": "By transition-state theory, at kT/h over the highest in free energy of the top and the two sides, with no tunnelling, diffusion or count of equivalent paths. Where two fragments meet, a constant is per site, and is to be multiplied by both coverages. The adsorbate's atoms vibrate harmonically on a rigid slab, with imaginary modes and those under 50 cm⁻¹ raised to that, which understates the entropy of what is loosely bound.", "°C": [200, 300, 400], "forward": {"rev-vdW-DF2_zero_point_change_to_the_top_eV": -0.2, "rev-vdW-DF2_prefactor_over_the_top_at_300_°C_per_s": "1.4e+12", "log10_rate_constant_per_s": {"rev-vdW-DF2": [3.4, 5.0, 6.1], "r²SCAN+rVV10": [2.7, 4.4, 5.6], "optB88-vdW": [3.3, 4.9, 6.0], "RPBE": [1.7, 3.6, 4.9], "range": [1.7, 1.4, 1.2], "range_without_RPBE": [0.7, 0.6, 0.5]}}, "backward": {"rev-vdW-DF2_zero_point_change_to_the_top_eV": -0.05, "rev-vdW-DF2_prefactor_over_the_top_at_300_°C_per_s": "6.1e+12", "log10_rate_constant_per_s": {"rev-vdW-DF2": [3.0, 4.7, 6.0], "r²SCAN+rVV10": [3.1, 4.8, 6.0], "optB88-vdW": [1.7, 3.6, 5.0], "RPBE": [2.3, 4.2, 5.5], "range": [1.4, 1.2, 1.0], "range_without_RPBE": [1.4, 1.2, 1.0]}}}, "in_rev-vdW-DF2": {"apart": {"Ni(CH2CHCH2)*": "Ni to 4 Al; C to 1 Al", "Ni(CH2CHCH)*": "Ni to 4 Al; C to 1 Al (×2)", "H*": "H to 1 Al"}, "along_the_path": {"before": {"eV_against_the_top_on_the_structures_mesh": -1.05, "parting_C7–H9_Å": 1.1, "bonded": "Ni to 4 Al; C to 1 Al"}, "top": {"eV_against_the_top_on_the_structures_mesh": 0.0, "parting_C7–H9_Å": 1.66, "bonded": "Ni to 4 Al; C to 1 Al; H to 1 Al"}, "after": {"eV_against_the_top_on_the_structures_mesh": -0.7, "parting_C7–H9_Å": 3.35, "bonded": "Ni to 4 Al; C to 1 Al; H to 1 Al"}}, "at_the_top": {"bonds_to_the_slab_Å": {"Ni1–Al(s)": [2.33, 2.34, 2.36, 2.4], "C7–Al(s)": [2.06], "H9–Al(s)": [1.86]}, "own_bonds_Å": {"Ni1–C2": 2.08, "C2–H3": 1.09, "C2–H4": 1.1, "Ni1–C5": 2.03, "C2–C5": 1.44, "C5–H6": 1.1, "Ni1–C7": 2.12, "C5–C7": 1.42, "C7–H8": 1.1}, "bader_charge_e": -2.87, "bader_charges_e": {"Ni1": -1.53, "C2": -0.26, "H3": 0.02, "H4": -0.01, "C5": -0.09, "H6": 0.03, "C7": -0.63, "H8": 0.02, "H9": -0.42}, "work_function_eV": {"clean": 3.87, "with_it": 3.97}, "largest_move_of_a_slab_atom_Å": 0.36, "wavenumbers_cm-1": "1075i 97 127 153 180 195 233 364 404 433 529 695 722 803 881 914 967 987 1011 1165 1223 1370 1411 2917 2976 3018 3061", "structure_Å": "Ni1 0.00 0.00 1.44; C2 1.57 -0.64 2.64; H3 1.44 -1.52 3.28; H4 2.58 -0.59 2.21; C5 1.02 0.61 3.09; H6 0.57 0.69 4.09; C7 0.98 1.71 2.20; H8 0.57 2.65 2.61; H9 2.52 2.09 1.70; Al(s) 1.54 -1.03 0.03; Al(s) -1.74 0.96 0.10; Al(s) 0.92 1.72 0.14; Al(s) -1.07 -1.61 0.09; Al(s) 3.67 2.38 0.26"}}, "run_times": ["a search for a fragment's poses with the learned potential PET-MAD (99 atoms): 758 s on 16 vCPUs (AMD EPYC).", "a search for a step's saddles with the learned potential PET-MAD (99 atoms): 499 s on 16 vCPUs (AMD EPYC).", "rev-vdW-DF2 search for a saddle and its ends in our DFT code, with the learned potential PET-MAD choosing the steps, 2 runs (99 atoms): 798 to 3,722 s each on 16 vCPUs (Intel Xeon).", "rev-vdW-DF2 relaxation of a slab in our DFT code (90 atoms): 31 s on 16 vCPUs (AMD EPYC).", "rev-vdW-DF2 single point on a slab in our DFT code, with a search for lower electronic states, 3 runs (90 to 99 atoms): 43 to 650 s each on 16 vCPUs (AMD EPYC, Intel Xeon).", "r²SCAN+rVV10 single point on a slab in our DFT code, with a search for lower electronic states, 2 runs (90 to 99 atoms): 135 to 136 s each on 16 vCPUs (AMD EPYC).", "optB88-vdW single point on a slab in our DFT code, with a search for lower electronic states, 2 runs (90 to 99 atoms): 32 to 43 s each on 16 vCPUs (AMD EPYC).", "RPBE single point on a slab in our DFT code, with a search for lower electronic states, 2 runs (90 to 99 atoms): 42 to 43 s each on 16 vCPUs (AMD EPYC).", "searches for saddles and their ends with a learned potential, and not DFT (99 atoms): 21 s on one shared H100.", "rev-vdW-DF2 force constants of an adsorbate by finite differences in our DFT code, 2 runs (99 atoms): 311 to 1,513 s each on 16 vCPUs (AMD EPYC, Intel Xeon)."]}